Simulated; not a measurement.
{"formula": "BiScTe3", "space_group": "R3m", "property": "electric field gradients and quadrupole couplings", "method": {"name": "r²SCAN+rVV10", "program": "dft", "known_error": "In our tests on 74 crystals, 83 quadrupole couplings of various elements lay typically 10% from the measured ones, and within 25% four times in five, though small ones can be far off."}, "notes": ["The gradients are for atoms at rest. Vzz is the tensor's principal value of largest size. A coupling is the size of eQVzz/h, for the isotope's tabulated quadrupole moment Q (Stone, IAEA, INDC(NDS)-0833, 2021, and for Bi arXiv:2503.19488). A site's number counts its element's sites in the structure's order. The gradients are calculated with harder PAW data than usual, which can change the gradients at elements other than Bi by about a tenth.", "Spin–orbit coupling is left out, which can move the gradients at and beside Bi and Te. In our tests it moved some heavy elements' by next to nothing, and Bi's in Bi₂Se₃ by over half.", "The remaining notes are on the crystal's structure and ground state.", "Without spin–orbit coupling, the gap in r²SCAN+rVV10 of a compound of Pb, Bi or Po can be far wider than the real one, as it is in PbTe and Bi₂Te₃.", "With spin–orbit coupling a gap in r²SCAN+rVV10 is usually too narrow, so it needn't be nearer the real one than the gap without."], "structure": {"cell": {"a": 4.248, "c": 30.96}, "sites": [["Bi", "3a", 0, 0, 0], ["Sc", "3a", 0, 0, 0.2038], ["Te", "3a", 0, 0, 0.3895], ["Te", "3a", 0, 0, 0.5946], ["Te", "3a", 0, 0, 0.8221]], "relaxed_in": "r²SCAN+rVV10", "starting_structure": "a calculated one, made by putting other elements into a structure from the Materials Project or the Crystallography Open Database and relaxing it with the learned potential PET-OMat"}, "values": {"sites": {"Bi": {"Vzz_1e21_V_per_m2": 3.06, "asymmetry": 0.0, "Vzz_axis": "along c", "isotope": "209Bi", "quadrupole_coupling_size_MHz": 31.2, "highest_NQR_line_MHz": 5.2}, "Sc": {"Vzz_1e21_V_per_m2": 0.22, "asymmetry": 0.0, "isotope": "45Sc", "quadrupole_coupling_size_MHz": 1.16, "highest_NQR_line_MHz": 0.248}, "Te1": {"Vzz_1e21_V_per_m2": -2.2, "asymmetry": 0.0}, "Te2": {"Vzz_1e21_V_per_m2": 9.94, "asymmetry": 0.0}, "Te3": {"Vzz_1e21_V_per_m2": 2.04, "asymmetry": 0.0}}}, "ground_state": {"method": "r²SCAN+rVV10", "program": "dft", "energy_above_hull_meV_per_atom": 23, "magnetic_order": "none"}, "notes_on_the_results": {"notes": ["By Löwdin's projections, Bi's p orbital along the axis of Vzz holds 0.86 electrons, and the two across it 0.88 each on average. These counts move charge from anions to cations, so they compare only between sites with like neighbours, and to about 0.03 electron. So small an imbalance says little about the gradient."]}, "run_times": {"this_property": ["r²SCAN+rVV10 single point with electric field gradients (5 atoms, 338 k-points, 800 eV cutoff): 25 s on 4 vCPUs (AMD EPYC).", "r²SCAN+rVV10 single point (5 atoms, 338 k-points): 25 s on 4 vCPUs (AMD EPYC).", "Together these used 3.3 vCPU-minutes."]}}